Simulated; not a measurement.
{"formula": "C6H7AgN2O2S", "space_group": "P2_1/c", "property": "electric field gradients and quadrupole couplings", "method": {"name": "r²SCAN+rVV10", "program": "dft", "known_error": "In our tests on 74 crystals, 83 quadrupole couplings of various elements lay typically 10% from the measured ones, and within 25% four times in five, though small ones can be far off."}, "notes": ["The gradients are for atoms at rest. Vzz is the tensor's principal value of largest size. A coupling is the size of eQVzz/h, for the isotope's tabulated quadrupole moment Q (Stone, IAEA, INDC(NDS)-0833, 2021). A site's number counts its element's sites in the structure's order.", "Our tests had no ²H, and no ¹⁴N in a molecule. Where water or a CH₃, NH₃ or NH₄ group turns, a measured coupling is an average, and can be far smaller.", "The remaining notes are on the crystal's structure and ground state.", "r²SCAN+rVV10 puts Cu's and Ag's filled d levels too high, so such a compound's gap is typically 0.6 to 1.1 eV too narrow, and can close."], "caution": "Some of these results are doubtful; see the notes after them.", "values": {"sites": {"Ag": {"Vzz_1e21_V_per_m2": -21.2, "asymmetry": 0.13}, "C1": {"Vzz_1e21_V_per_m2": 1.98, "asymmetry": 0.1}, "C2": {"Vzz_1e21_V_per_m2": 2.49, "asymmetry": 0.02}, "C3": {"Vzz_1e21_V_per_m2": 2.14, "asymmetry": 1.0}, "C4": {"Vzz_1e21_V_per_m2": 4.3, "asymmetry": 0.05}, "C5": {"Vzz_1e21_V_per_m2": 2.1, "asymmetry": 0.54}, "C6": {"Vzz_1e21_V_per_m2": 2.74, "asymmetry": 0.98}, "O1": {"Vzz_1e21_V_per_m2": 11.9, "asymmetry": 0.09, "isotope": "17O", "quadrupole_coupling_size_MHz": 7.37, "highest_NQR_line_MHz": 2.21}, "O2": {"Vzz_1e21_V_per_m2": 12.6, "asymmetry": 0.04, "isotope": "17O", "quadrupole_coupling_size_MHz": 7.82, "highest_NQR_line_MHz": 2.34}, "N1": {"Vzz_1e21_V_per_m2": 6.93, "asymmetry": 0.85, "Vzz_axis": "at 37° to its shortest bond (to C)", "isotope": "14N", "quadrupole_coupling_size_MHz": 3.43, "highest_NQR_line_MHz": 3.3}, "N2": {"Vzz_1e21_V_per_m2": -4.65, "asymmetry": 0.55, "Vzz_axis": "at 56° to its shortest bond (to C)", "isotope": "14N", "quadrupole_coupling_size_MHz": 2.3, "highest_NQR_line_MHz": 2.04}, "H1": {"Vzz_1e21_V_per_m2": 2.93, "asymmetry": 0.04, "isotope": "2H", "quadrupole_coupling_size_MHz": 0.202, "highest_NQR_line_MHz": 0.154}, "H2": {"Vzz_1e21_V_per_m2": 2.65, "asymmetry": 0.04, "isotope": "2H", "quadrupole_coupling_size_MHz": 0.183, "highest_NQR_line_MHz": 0.139}, "H3": {"Vzz_1e21_V_per_m2": 2.67, "asymmetry": 0.03, "isotope": "2H", "quadrupole_coupling_size_MHz": 0.184, "highest_NQR_line_MHz": 0.14}, "H4": {"Vzz_1e21_V_per_m2": 2.86, "asymmetry": 0.03, "isotope": "2H", "quadrupole_coupling_size_MHz": 0.198, "highest_NQR_line_MHz": 0.15}, "H5": {"Vzz_1e21_V_per_m2": 2.74, "asymmetry": 0.04, "isotope": "2H", "quadrupole_coupling_size_MHz": 0.189, "highest_NQR_line_MHz": 0.144}, "H6": {"Vzz_1e21_V_per_m2": 2.87, "asymmetry": 0.09, "isotope": "2H", "quadrupole_coupling_size_MHz": 0.198, "highest_NQR_line_MHz": 0.153}, "H7": {"Vzz_1e21_V_per_m2": 2.86, "asymmetry": 0.08, "isotope": "2H", "quadrupole_coupling_size_MHz": 0.198, "highest_NQR_line_MHz": 0.152}, "S": {"Vzz_1e21_V_per_m2": 2.21, "asymmetry": 0.67, "isotope": "33S", "quadrupole_coupling_size_MHz": 3.71, "highest_NQR_line_MHz": 1.99}}}, "structure": {"cell": {"a": 6.416, "b": 14.951, "c": 7.936, "beta": 97.19}, "sites": [["Ag", "4e", 0.1335, 0.0242, 0.1362], ["C", "4e", 0.2535, 0.6097, -0.0046], ["C", "4e", 0.3069, 0.14, 0.8602], ["C", "4e", 0.3242, 0.6175, 0.4191], ["C", "4e", 0.3336, 0.1857, 0.0148], ["C", "4e", 0.4826, 0.6757, 0.3765], ["C", "4e", 0.4685, 0.0854, 0.8247], ["O", "4e", 0.1105, 0.7464, 0.1488], ["O", "4e", 0.1268, 0.118, 0.427], ["N", "4e", 0.1408, 0.6, 0.316], ["N", "4e", 0.3532, 0.5731, 0.5695], ["H", "4e", 0.1662, 0.147, 0.7709], ["H", "4e", 0.216, 0.6467, 0.8768], ["H", "4e", 0.223, 0.5383, 0.9768], ["H", "4e", 0.2122, 0.2299, 0.0486], ["H", "4e", 0.4165, 0.6223, 0.0472], ["H", "4e", 0.46, 0.7139, 0.2602], ["H", "4e", 0.4557, 0.0479, 0.7068], ["S", "4e", 0.0826, 0.6503, 0.1366]], "relaxed_in": "r²SCAN+rVV10", "starting_structure": "a measured one from the Crystallography Open Database"}, "ground_state": {"method": "r²SCAN+rVV10", "program": "dft", "energy_above_hull_meV_per_atom": 267, "magnetic_order": "none"}, "notes_on_the_results": {"notes": ["By Löwdin's projections, N1's p orbital along the axis of Vzz holds 1.15 electrons, and the two across it 1.55 each on average; N2's p orbital along the axis of Vzz holds 1.52 electrons, and the two across it 1.23 each on average. These counts move charge from anions to cations, so they compare only between sites with like neighbours, and to about 0.03 electron. In our tests such counts followed large changes of a gradient, but not always those of about 10%.", "Where the asymmetry is near 1, Vzz's sign and axis say little.", "The remaining notes are on the crystal's structure and ground state.", "Its volume ends 5% smaller than in the measured structure from which it began. The calculation leaves out thermal and zero-point expansion."]}, "run_times": {"this_property": ["r²SCAN+rVV10 single point with electric field gradients (76 atoms, 60 k-points): 22 s on 16 vCPUs (AMD EPYC).", "r²SCAN+rVV10 single point (76 atoms, 60 k-points): 81 s on 16 vCPUs (Intel Xeon).", "Together these used 27 vCPU-minutes."]}}